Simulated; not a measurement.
{"formula": "Li2CdZrF8", "space_group": "I-4", "property": "lattice thermal conductivity", "of": {"temperature_K": 300}, "method": {"name": "the phonons' Boltzmann equation with three-phonon, four-phonon and isotope scattering, and wave-like tunnelling between branches, on forces from r²SCAN", "program": "The DFT code, phono3py 4.13 and FourPhonon 1.3, with our own scripts for the force constants", "known_error": "In our test of r²SCAN near 300 K on 44 crystals that are bonded in three dimensions, it lay typically 13% above single crystals' measured values and 50% above polycrystals', and one in ten was off by a factor of 2."}, "notes": ["The crystal is taken as perfectly ordered, and any mixing of its elements on one kind of site, as in a solid solution, would usually lower the conductivity, and greatly if their masses differ widely.", "The conductivity is a mean over directions, for the perfect lattice as it is at 0 K, whether or not that survives to this temperature.", "The force constants were fitted to the forces in 118 randomly displaced supercells, with Born charges found by perturbation theory with r²SCAN.", "The strongest bonds set the cubic forces' share, which says little of a loosely held atom.", "The carriers' medians are weighted by the heat that each mode carries, and that of the free path needn't be the product of the other two. These medians follow whichever modes still carry the heat, so more scattering can raise them.", "Branches are counted from the lowest at each wavevector.", "The phonons' mesh has 810 wavevectors, and a listed mode's share of the heat is that of all its equivalent wavevectors together. The modes nearest Γ also stand for the longer waves that the mesh misses, so their shares, and those of the lowest frequencies, depend on the mesh.", "Tunnelling between branches is in the conductivity, and is left out of the shares of the heat and of the medians.", "An element's sites are numbered in the order in which the structure lists them.", "Wavevectors q are in the reciprocal axes of the conventional cell.", "The remaining notes are on the crystal's structure and ground state.", "The gap of a halide in r²SCAN is typically 25 to 35% too narrow, by our tests."], "values": {"conductivity_W_per_m_K": 3.0, "conductivity_by_axis_W_per_m_K": {"a": 2.9, "b": 2.9, "c": 3.3}, "isotopically_pure_conductivity_W_per_m_K": 3.1, "conductivity_in_100_nm_grains_W_per_m_K": 2.4, "conductivity_by_axis_within_one_100_nm_grain_W_per_m_K": {"a": 2.3, "b": 2.3, "c": 2.5}, "frequency_below_which_heat_is_carried_in_100_nm_grains_cm-1": {"50%": 56, "90%": 215}, "percent_of_heat_by_the_lowest_three_branches_in_100_nm_grains": 78, "lattice_thermal_diffusivity_mm2_per_s": 1.0, "isochoric_heat_capacity_MJ_per_m3_K": 3.03, "heat_carriers": {"median_free_path_nm": 24, "median_speed_km_per_s": 2.5, "median_lifetime_ps": 8.6, "percent_of_heat_capacity_that_carries_half_the_heat": 0.56}, "frequency_below_which_heat_is_carried_cm-1": {"50%": 49, "90%": 158}, "percent_of_heat_by_frequency_cm-1": {"0 to 50": 51, "50 to 100": 33, "100 to 150": 5, "150 to 200": 3, "200 to 250": 1, "250 to 300": 1, "300 to 350": 2, "over 350": 4}, "percent_of_heat_by_branch": {"1": 29, "2": 28, "3": 27, "4": 2, "5": 2, "6": 1, "7 to 36": 11}, "modes_that_carry_the_most_heat": [{"branch": 3, "at": "q = (1/9, 0, 0)", "equivalent_wavevectors": 4, "frequency_cm-1": 38, "speed_km_per_s": 5.1, "lifetime_ps": 18, "percent_of_heat": 5.7}, {"branch": 3, "at": "q = (1/9, 0, 1/5)", "equivalent_wavevectors": 8, "frequency_cm-1": 52, "speed_km_per_s": 5.1, "lifetime_ps": 9.3, "percent_of_heat": 4.5}, {"branch": 2, "at": "q = (1/9, 0, 1/5)", "equivalent_wavevectors": 8, "frequency_cm-1": 28, "speed_km_per_s": 2.8, "lifetime_ps": 28, "percent_of_heat": 4.2}, {"branch": 1, "at": "q = (1/9, 0, 0)", "equivalent_wavevectors": 4, "frequency_cm-1": 14, "speed_km_per_s": 2.7, "lifetime_ps": 48, "percent_of_heat": 4.1}, {"branch": 3, "at": "q = (0, 0, 1/5)", "equivalent_wavevectors": 2, "frequency_cm-1": 37, "speed_km_per_s": 5.7, "lifetime_ps": 23, "percent_of_heat": 3.6}, {"branch": 2, "at": "q = (1/9, 0, 0)", "equivalent_wavevectors": 4, "frequency_cm-1": 20, "speed_km_per_s": 2.7, "lifetime_ps": 34, "percent_of_heat": 2.9}, {"branch": 1, "at": "q = (1/9, 0, 1/5)", "equivalent_wavevectors": 8, "frequency_cm-1": 22, "speed_km_per_s": 2.4, "lifetime_ps": 25, "percent_of_heat": 2.8}, {"branch": 3, "at": "q = (1/9, 1/9, 1/5)", "equivalent_wavevectors": 8, "frequency_cm-1": 60, "speed_km_per_s": 4.4, "lifetime_ps": 7.0, "percent_of_heat": 2.3}], "heat_capacity_weighted_anharmonic_linewidth_percent_of_frequency": 3.5, "cubic_forces_at_classical_thermal_displacements_percent_of_harmonic": 19, "four_phonon_percent_of_heat_carrying_phonons_scattering": 9, "tunnelling_percent_of_conductivity": 18}, "structure": {"cell": {"a": 5.084, "c": 10.509}, "sites": [["Li", "2a", 0, 0, 0], ["Li", "2c", 0, 0.5, 0.25], ["Cd", "2b", 0, 0, 0.5], ["Zr", "2d", 0, 0.5, 0.75], ["F", "8g", 0.1515, 0.287, 0.912], ["F", "8g", 0.1847, 0.7833, 0.3212]], "relaxed_in": "r²SCAN", "starting_structure": "a calculated one, made by putting other elements into a structure from the Materials Project or the Crystallography Open Database and relaxing it with the learned potential PET-OMat"}, "ground_state": {"method": "r²SCAN", "program": "dft", "energy_above_hull_meV_per_atom": 0, "magnetic_order": "none"}, "notes_on_the_results": {"notes": ["The conductivity would be 9% higher without four-phonon scattering, and unchanged in the relaxation-time approximation.", "Our own correction for the longest sound waves, which phono3py's mesh samples poorly, gives 13% of the conductivity.", "The grains' walls are taken to scatter every phonon. The conductivity in grains includes 0.55 W/(m K) of tunnelling, which was calculated again with the walls' scattering added to the modes' widths. The values by axis within one grain include tunnelling.", "Tunnelling isn't calculated again for the mean values without four-phonon scattering and with one isotope of each element, but is held at 0.55 W/(m K).", "By the fitted force constants, the lowest optical mode at Γ is 109 cm⁻¹, with 69% of its kinetic energy on F (47% on F1 and 23% on F2) and 27% on Cd; and the lowest mode of the waves that double the cell, at q = (1/2, 0, 1/2), is 53 cm⁻¹, moving the atoms mostly perpendicular to c, with 49% of its kinetic energy on F (28% on F1 and 20% on F2), 24% on Zr and 24% on Cd. A mode can be low because its atoms are heavy, so these shares needn't show which atom is held most loosely.", "A separate calculation of its harmonic spectrum, by frozen waves, found no imaginary mode at its own wavevectors."]}, "run_times": {"this_property": ["Drawing of randomly displaced supercells: 2 s on 4 vCPUs (Intel Xeon).", "r²SCAN single point, 24 runs (60 atoms): from 4 s to 25 s (both of those: 2×2×2 k-mesh) on 16 vCPUs, summing to 4.5 min.", "r²SCAN single point, 98 runs: from 9 s (36 atoms, 6 k-points) to 45 s (60 atoms, 6 k-points) on 4 vCPUs (Intel Xeon), summing to 37 min.", "r²SCAN DFPT permittivity and Born charges with their ground state (12 atoms, 75 k-points, further k-points of its own for the field's response): 5 s on 16 vCPUs (AMD EPYC).", "phono3py and FourPhonon, phonon Boltzmann transport with three-phonon scattering and randomly sampled four-phonon processes, after a fit of force constants to given forces (12 atoms, 810 three-phonon q-points): 3.9 min on 16 vCPUs (Intel Xeon).", "Together these used 4.7 vCPU-hours."]}}